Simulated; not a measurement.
{"formula": "Na2LiTlF6", "space_group": "P2_1/c", "property": "refractive index and optical absorption", "method": {"name": "r²SCAN by independent particles, moved to HSE06's gap, without excitons, local fields, phonons or spin–orbit coupling", "program": "dft", "known_error": "In our tests on 54 crystals with direct gaps over 1.2 eV, it missed the refractive index measured below the gap by 3% on average, while Abbe numbers were about a quarter too high, and absorption near the edge was often only half the measured."}, "notes": ["If p, d or f levels of Tl form a band edge, spin–orbit coupling mixes them, which can brighten a weak or forbidden transition, though not one that parity forbids, and can shrink the spread between polarisations.", "The onsets rest on HSE06's gap, which is too narrow in such halides, and leave out excitons, which lower a real edge and so take back part of that error. In our tests on five, that gap lay from 1.5 eV under the measured edge of absorption to 0.3 above it.", "The remaining notes are on the crystal's structure and ground state.", "The gap of a halide in r²SCAN is typically 25 to 35% too narrow, by our tests."], "structure": {"cell": {"a": 5.465, "b": 5.669, "c": 9.528, "beta": 122.05}, "sites": [["Na", "4e", 0.2109, 0.0651, 0.7411], ["Li", "2a", 0, 0, 0], ["Tl", "2d", 0.5, 0, 0.5], ["F", "4e", 0.1198, 0.2073, 0.4358], ["F", "4e", 0.2198, 0.694, 0.4268], ["F", "4e", 0.3796, 0.058, 0.246]], "relaxed_in": "r²SCAN", "starting_structure": "a calculated one from the Alexandria database"}, "values": {"refractive_index_at_long_wavelengths": 1.49, "electronic_permittivity": 2.23, "refractive_index_at_589_nm": 1.51, "refractive_index_at_589_nm_by_polarisation": {"along b": 1.5, "at 28° from a": 1.51, "at 60° from c": 1.52}, "birefringence_at_long_wavelengths": 0.017, "birefringence_at_589_nm": 0.018, "abbe_number": 49, "onset_of_direct_absorption_at_1_per_μm_eV": 5.95, "onset_above_band_gap_eV": 0.46, "onset_of_direct_absorption_at_10_per_μm_eV": 6.19, "direct_absorption_at_589_nm_per_μm": 0, "efficiency_of_an_ideal_solar_cell_0.5_μm_thick_by_direct_absorption_percent": 0.0}, "ground_state": {"method": "r²SCAN", "program": "dft", "energy_above_hull_meV_per_atom": 28, "magnetic_order": "none"}, "notes_on_the_results": {"notes": ["Every transition is moved up by 1.29 eV, which makes the least direct gap 5.49 eV, as in HSE06. That is also its band gap.", "The transition across r²SCAN's least direct gap, at Γ, is forbidden or nearly so: its Kane energy 2|p|²/m is under 0.01 eV. The first transition at that point whose mean Kane energy is 1 eV or more lies 0.49 eV higher.", "Direct absorption that is under 1 per μm, but can still matter in a thick piece, begins at the least direct gap of 5.49 eV.", "Some polarisation reaches 1 per μm at 5.92 eV, and at 6.05 eV all of them do, a spread of 0.13 eV. The first polarisation lies perpendicular to the ab plane and the last at 7° from a, 85° apart.", "Up to 12 eV, the mean ε₂, smoothed by 0.1 eV, has peaks of 2.0 at 7.0 eV, 2.8 at 8.6 eV and 1.5 at 11.1 eV."]}, "run_times": {"this_property": ["HSE06 single point with band energies (20 atoms, 24 k-points, bands at 4 k-points): 12 s on 16 vCPUs (Intel Xeon).", "r²SCAN single point with independent-particle optics (20 atoms, 75 k-points, 132 bands, k·p interpolation between the k-points): 87 s on 4 vCPUs (Intel Xeon).", "r²SCAN single point with independent-particle optics (20 atoms, 75 k-points, 1 k-point for the optics, 34 empty bands): 54 s on 4 vCPUs (Intel Xeon).", "Together these used 13 vCPU-minutes."]}}